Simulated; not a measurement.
{"formula": "C11H7NO6", "space_group": "P-1", "property": "spin–orbit splittings at the band edges", "method": {"name": "r²SCAN with spin–orbit coupling", "program": "dft", "known_error": "In our tests on 11 semiconductors with no atom heavier than tellurium, r²SCAN's split-off energies were typically 5% under the measured ones (in Carrier and Wei, arXiv:cond-mat/0403409), while its gaps are usually too narrow, and its spin splittings have had only one test against measurement (Sakano et al., arXiv:1205.3005)."}, "notes": ["The bands, and so the gap, were made self-consistent with spin–orbit coupling, with no atom moved.", "The crystal has an inversion, which with time reversal keeps every level twofold, so no band's spins are split.", "Coordinates of k are in the reciprocal axes of the conventional cell.", "The remaining notes are on the crystal's structure and ground state.", "In a crystal of molecules, the gap in r²SCAN+rVV10 was typically 35 to 45% narrower than by G₀W₀ in our tests."], "values": {"r²SCAN_gap_without_the_coupling_eV": 2.18, "r²SCAN_gap_with_the_coupling_eV": 2.18, "valence_top_at": "near k = (0.54, 0.04, 0.25)", "conduction_bottom_at": "near k = (0.25, 0.08, 0)", "valence_spin_splitting_meV": 0, "valence_spin_splitting_coefficient_α_eV_Å": 0, "conduction_spin_splitting_meV": 0, "conduction_spin_splitting_coefficient_α_eV_Å": 0}, "structure": {"cell": {"a": 7.27, "b": 7.832, "c": 10.051, "alpha": 72.13, "beta": 70.84, "gamma": 67.64}, "sites": [["C", "2i", 0.0026, 0.2453, 0.2396], ["C", "2i", 0.0383, 0.3877, 0.7444], ["C", "2i", 0.0849, 0.533, 0.1428], ["C", "2i", 0.1214, 0.6808, 0.6307], ["C", "2i", 0.1477, 0.4948, 0.6249], ["C", "2i", 0.2088, 0.7998, 0.5134], ["C", "2i", 0.2222, 0.6226, 0.0196], ["C", "2i", 0.2668, 0.4382, 0.4944], ["C", "2i", 0.3202, 0.7393, 0.386], ["C", "2i", 0.3385, 0.8879, 0.9282], ["C", "2i", 0.3482, 0.5576, 0.3758], ["H", "2i", 0.0433, 0.2481, 0.745], ["H", "2i", 0.189, 0.939, 0.5246], ["H", "2i", 0.3066, 0.908, 0.8252], ["H", "2i", 0.2943, 1.0218, 0.9595], ["H", "2i", 0.3859, 0.8329, 0.295], ["H", "2i", 0.437, 0.5058, 0.2782], ["H", "2i", 0.4997, 0.8099, 0.9245], ["O", "2i", 0.0269, 0.0933, 0.2196], ["O", "2i", 0.1024, 0.3602, 0.1304], ["O", "2i", 0.2135, 0.7845, 0.0404], ["O", "2i", 0.3198, 0.12, 0.586], ["O", "2i", 0.3309, 0.2239, 0.3582], ["O", "2i", 0.3271, 0.5525, 0.9162], ["N", "2i", 0.3083, 0.2474, 0.4786]], "relaxed_in": "r²SCAN+rVV10", "starting_structure": "a measured one from the Crystallography Open Database"}, "ground_state": {"method": "r²SCAN+rVV10", "program": "dft", "energy_above_hull_meV_per_atom": 374, "magnetic_order": "none"}, "notes_on_the_results": {"notes": ["Without the coupling, neither edge is a threefold level that lies clear of the other bands, so no split-off energy is given.", "The remaining notes are on the crystal's structure and ground state.", "Its volume ends 6% smaller than in the measured structure from which it began. The calculation leaves out thermal and zero-point expansion."]}, "run_times": {"this_property": ["r²SCAN single point, 2 runs (50 atoms): 12 s (24 k-points) and 26 s (90 k-points) on 16 vCPUs (Intel Xeon).", "r²SCAN single point with band energies, 3 runs (50 atoms, 24 k-points): from 16 s (bands at 54 k-points) to 19 s (bands at 93 k-points) on 16 vCPUs, summing to 52 s.", "r²SCAN+SOC single point with band energies (50 atoms, 24 k-points, with a search for the band edges over many further k-points): 17 s on 16 vCPUs (AMD EPYC).", "Together these used 29 vCPU-minutes."]}}